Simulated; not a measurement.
{"formula": "SmMoO4F", "space_group": "P2_1/c", "property": "surface energy and band edges", "of": {"face": "(0 1 0)", "termination": "O, with O at 1.50 Å beneath it as cut"}, "method": {"name": "r²SCAN on a slab, with HSE06 for the band edges that are marked so", "program": "our DFT code", "known_error": "In our tests on ten faces, ionisation energies were on average 0.4 eV off in HSE06 and 0.8 in r²SCAN, and up to 1.1 and 1.7 too low (MgO), and seven faces' affinities 0.3 and 0.4 eV off on average, and up to 0.9 and 1.2; the surface energy is untested."}, "notes": ["The band edges are the crystal's own, and leave out the face's states in the gap.", "The cut isn't flat, but goes round some atoms.", "The cut breaks 6.1 Sm–O (2.36 Å) bonds per nm², for the two new faces together.", "The band edges leave out the 4f levels of Sm, which may really lie in the gap and set the ionisation energy or the affinity.", "The slab is bare and stoichiometric. A learned potential (PET-OMat) chose its cut and starting positions, from which r²SCAN relaxed it, with its middle held. A reconstruction may have been missed.", "The remaining notes are on the crystal's structure and ground state.", "Sm is calculated as trivalent, with its 4f electrons held in the core, so their moment and levels are left out. Its PAW file is pslibrary's, regenerated with an added f projector that was set by agreement with VASP.", "Sm's empty 4f level may really lie below the conduction band, and narrow the gap.", "The gap in r²SCAN is usually too narrow, unless a real 4f level lies inside it."], "structure": {"cell": {"a": 5.283, "b": 12.489, "c": 6.785, "beta": 112.85}, "sites": [["Sm", "4e", 0.1384, 0.0529, 0.2994], ["Mo", "4e", 0.4219, 0.1425, 0.8699], ["O", "4e", 0.1955, 0.0666, 0.9597], ["O", "4e", 0.2686, 0.653, 0.4127], ["O", "4e", 0.3081, 0.227, 0.2923], ["O", "4e", 0.4918, 0.0693, 0.6666], ["F", "4e", 0.0487, 0.5988, 0.9622]], "relaxed_in": "r²SCAN", "starting_structure": "a calculated one from the Materials Project", "slab": {"atoms": 56, "thickness_A": 25.0, "surface_cell": {"a": 5.28, "b": 6.79, "gamma": 112.9}}}, "values": {"surface_energy_J_per_m2": 0.48, "ionisation_energy_eV": 9.11, "electron_affinity_eV": 4.87, "ionisation_energy_hse06_eV": 9.89, "electron_affinity_hse06_eV": 4.56, "gap_at_face_eV": 4.03, "filled_surface_states_above_valence_top_eV": 0.2, "tensile_surface_stress_averaged_over_directions_N_per_m": 0.6, "outer_atoms_move_out_from_slab_middle_A": {"O": -0.09}}, "ground_state": {"method": "r²SCAN", "program": "our DFT code", "energy_above_hull_meV_per_atom": 1, "magnetic_order_without_4f_moments": "none"}, "run_times": {"this_property": ["The learned potential PET-OMat, first guess at the structure, which DFT may not use (28 atoms): 9 s on 4 vCPUs (AMD EPYC).", "The learned potential PET-OMat, screening and relaxations of candidate slabs, 4 runs: from 75 s (at most 128 atoms, 1 face) to 10 min (at most 128 atoms, 13 faces) on 16 vCPUs (Intel Xeon), summing to 20 min.", "Our DFT code, r²SCAN relaxation in a fixed cell, 6 runs (cell with vacuum): from 29 s (28 atoms, 12 k-points, 6 steps) to 2.4 min (168 atoms, 4 k-points, 7 steps) on 16 vCPUs, summing to 6.8 min.", "Our DFT code, r²SCAN single point, 7 runs (cell with vacuum): from 13 s (56 atoms, 3 k-points) to 1.7 min (112 atoms, 4 k-points) on 16 vCPUs, summing to 4.3 min.", "Our DFT code, r²SCAN single point, 5 runs (28 atoms): from 27 s (24 k-points) to 80 s (12 k-points, cell with vacuum) on 4 vCPUs (Intel Xeon), summing to 4.6 min.", "Our DFT code, r²SCAN single point with band energies, 3 runs (cell with vacuum): from 45 s (56 atoms, 12 k-points, bands at 29 k-points) to 2.8 min (168 atoms, 4 k-points, bands at 12 k-points) on 16 vCPUs (AMD EPYC), summing to 4.8 min.", "Our DFT code, r²SCAN single point with band energies, 2 runs (28 atoms, bands at 1 k-point): 17 s (12 k-points) and 22 s (18 k-points) on 4 vCPUs (Intel Xeon).", "Our DFT code, HSE06 single point with band energies (28 atoms, 12 k-points, bands at 2 k-points): 93 s on 16 vCPUs (AMD EPYC).", "Our DFT code, HSE06 single point (112 atoms, 2 k-points, cell with vacuum): 83 min on 32 vCPUs (Intel Xeon).", "Our DFT code, HSE06 single point, 2 runs (cell with vacuum): 2.5 min (28 atoms, 6 k-points) and 13 min (56 atoms, 3 k-points) on 16 vCPUs (AMD EPYC).", "Together these used 58 vCPU-hours.", "These runs were for 3 cuts of its faces together."]}}